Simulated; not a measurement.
{"formula": "La2Si4CN6", "space_group": "Pnma", "property": "vacancy", "of": {"defect": "N vacancy", "charge": 0}, "method": {"name": "r²SCAN supercell, relaxed in a fixed cell", "program": "dft", "known_error": "In 25 pure metals the vacancy's energy was 0.3 eV from the measured one on average and up to 1.1 eV off, and five vacancies other than O's in compounds with a gap were 0.2 to 1.1 eV too low; no alloy or metallic compound was checked, and of magnetic compounds only two oxides, whose O vacancies were 0.3 and 0.9 eV too high."}, "notes": ["Only the neutral defect was calculated, though in a crystal with a gap a charged one may cost less.", "An element's sites are numbered in the order in which the structure lists them.", "The remaining notes are on the crystal's structure and ground state.", "The gap in r²SCAN is typically 20 to 30% too narrow, by our tests."], "values": {"formation_energy_with_its_atom_put_in_its_element_eV": null, "element_as": null, "change_of_net_moment_muB": null}, "structure": {"cell": {"a": 10.179, "b": 6.014, "c": 10.551}, "sites": [["La", "4c", 0.05, 0.25, 0.1047], ["La", "4c", 0.4089, 0.25, 0.0612], ["Si", "4c", 0.0172, 0.25, 0.7399], ["Si", "4c", 0.2972, 0.25, 0.5758], ["Si", "8d", 0.2275, 0.0037, 0.3305], ["C", "4c", 0.2047, 0.25, 0.7369], ["N", "4c", 0.2693, 0.25, 0.2545], ["N", "4c", 0.4648, 0.25, 0.6069], ["N", "8d", 0.0548, 0.5206, 0.3335], ["N", "8d", 0.2225, 0.51, 0.9871]], "relaxed_in": "r²SCAN", "starting_structure": "a calculated one from the Materials Project"}, "ground_state": {"method": "r²SCAN", "program": "dft", "energy_above_hull_meV_per_atom": 0, "magnetic_order": "none"}, "notes_on_the_results": {"notes": ["Its energy isn't settled. The crystal itself has a lower form, into which the defect lets it relax. With the atom put back, the supercell of 104 atoms relaxes to 2 meV per atom under the crystal, or 0.21 eV in all. There N has moved furthest, by 0.30 Å, and to within 0.1 Å the space group is P2_1/c. In a supercell of 104 atoms that repeats every 11.8 Å, the calculation gave 4.07 eV for the vacancy on N4, against N₂ molecules. The vacancy is set against the supercell relaxed without it, which lies 0.21 eV under the undistorted crystal. The cell's net moment changed by 1.00 μB. A lone vacancy's energy in this crystal may be very different, so nothing here counts as a value. A learned potential (PET-OMat) gave DFT its first guess."]}, "run_times": {"this_property": ["The learned potential PET-OMat, relaxations of a supercell with a vacancy (103 atoms, 4 defect positions): 73 s on 16 vCPUs (Intel Xeon).", "r²SCAN relaxation in a fixed cell, 12 runs (4 k-points): from 25 s (104 atoms, 5 steps) to 46 s (103 atoms, spin-polarised, 4 steps) on 16 vCPUs (AMD EPYC), summing to 7.0 min.", "r²SCAN single point, 19 runs: from 12 s (52 atoms, 32 k-points) to 89 s (103 atoms, 16 k-points, spin-polarised) on 16 vCPUs (AMD EPYC), summing to 10 min.", "r²SCAN single point (52 atoms, 8 k-points): 18 s on 4 vCPUs (AMD EPYC).", "Together these used 5.0 vCPU-hours.", "Its runs, timed or not, include those on the perfect crystal, but not any shared ones behind its element's energy."]}}